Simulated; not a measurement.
{"formula": "SnO", "space_group": "P4/nmm", "property": "a dopant's or impurity's charge states, levels and formation energy", "of": {"defect": "B on O's site"}, "series": ["Guests on O's site in SnO (P4/nmm)", "B on O's site in different crystals"], "results": {"r²SCAN+rVV10": {"method": {"name": "r²SCAN+rVV10 supercell at one k-point, searched from several starting structures in PBEsol, corrected for its size, and set against HSE06's band edges, with the energies of the states that are stable or nearly so from a larger supercell of 100 atoms at four k-points", "program": "VASP 6.6.1 for the supercells and the alignment of the band edges, and our DFT code for the host's permittivities, gap in HSE06 and competing phases, with our own scripts for the search, the relaxations and the size correction", "known_error": "As it's run here, against 16 measured levels of s and p elements on a site (12 in Si or Ge), this method was 0.09 eV off on average, or 7% of the gap (34% at worst), where guessing mid-gap is 31% off. That passed our mark. It gave no value for 2 more. For impurities of all sorts it missed our pass mark in Ge, since it lacked over a fifth of the levels and it often mistook the change from one guest to another: 29 levels were 24% of the gap off on average, and mostly too high. The tests of the method as it's run here weren't blind: the calculation, and our rules for which values count, were refined after results on those cases had been seen, though nothing was fitted to them. Formation energies were checked only for 8 interstitial 3d metals in Si, and were 0.43 eV (16%) from measured ones on average, and mostly too low.", "formation_energies": "They are VASP's, all lowered by 0.12 eV, which is our DFT code's difference from it on single points at a charge of +2, each with its own elements. That is because VASP's PAW files here are lighter."}, "values": {"host_band_gap_in_HSE06_eV": 0.27, "stable_charges": null, "transition_levels": [{"charges": "+2/+1", "above_valence_band_eV": null, "below_conduction_band_eV": null}], "formation_energy_with_fermi_level_at_valence_band_top_eV": {"+2": 5.44, "+1": null}, "formation_energy_with_fermi_level_in_mid_gap_eV": 5.71, "growth_for_these_energies": {"favours_the_defect": "most", "chemical_potentials_from_elements_at_0_K_eV": {"B": -2.13, "O": -2.93}, "in_equilibrium_with": ["the phases into which the crystal would decompose, in its place", "elemental Sn", "solid SnO₂ from the Materials Project", "solid SnB₄O₇ from the Materials Project"]}, "unpaired_electrons": {"+2": 1}}, "bader_charges": {"method": "Bader's partition of r²SCAN+rVV10's density in our DFT code, on VASP's structures and spins, in units of e. They are usually much smaller than formal charges.", "by_the_cell's_charge": {"+2": {"guest": 0.57, "atom_that_it_replaces": -1.33, "nearest_neighbours": [{"element": "O", "count": 1, "mean_charge": -1.52, "in_the_perfect_crystal": -1.33}]}, "−1": {"guest": -0.93, "atom_that_it_replaces": -1.33, "nearest_neighbours": [{"element": "Sn", "count": 4, "mean_charge": 1.05, "in_the_perfect_crystal": 1.33}]}}}, "second_code": {"method": "Our DFT code repeated the stable states in r²SCAN+rVV10 as single points on VASP's structures and spins, with its own PAW files and its own energies of the elements. It then searched each for a lower electronic state, with the spin free and the atoms held. The structures, the band edges, any change in a larger supercell and any hydrogen-like estimate are taken from the first calculation, so those aren't checked.", "formation_energy_from_the_elements_in_mid_gap": {"VASP_eV": 6.64, "dft_eV": 6.51, "difference_as_percent": -1.9}, "search_by_charge": {"+2": "It found no state more than 0.05 eV lower.", "−1": "It found no state more than 0.05 eV lower."}}}, "HSE06": {"method": {"name": "HSE06 supercell at one k-point, with the atoms relaxed from where r²SCAN+rVV10 left them after a search in PBEsol, and also from where the other hybrid did, and corrected for its size, with r²SCAN+rVV10's changes of energy in a larger supercell of 100 atoms at four k-points", "program": "Our DFT code, after the semilocal runs in VASP 6.6.1, with our own scripts for the search, the relaxations and the size correction", "known_error": "As it's run here, against 18 measured levels of s and p elements on a site (13 in Si or Ge), this method was 0.08 eV off on average, or 9% of the gap (36% at worst), and mostly too high, where guessing mid-gap is 32% off. That passed our mark. For impurities of all sorts it missed our pass mark in Ge, since it lacked over a fifth of the levels and it often mistook the change from one guest to another: 30 levels were 24% of the gap off on average, and mostly too high. The tests of the method as it's run here weren't blind: the calculation, and our rules for which values count, were refined after results on those cases had been seen, though nothing was fitted to them."}, "values": {"host_band_gap_eV": 0.33, "stable_charges": null, "transition_levels": [{"charges": "+2/-1", "above_valence_band_eV": null, "below_conduction_band_eV": null}]}}, "DD-RSH-CAM": {"method": {"name": "DD-RSH-CAM supercell at one k-point, with the atoms relaxed from where r²SCAN+rVV10 left them after a search in PBEsol, and also from where the other hybrid did, and corrected for its size, with r²SCAN+rVV10's changes of energy in a larger supercell of 100 atoms at four k-points", "program": "Our DFT code, after the semilocal runs in VASP 6.6.1, with our own scripts for the search, the relaxations and the size correction", "known_error": "As it's run here, against 16 measured levels of s and p elements on a site (13 in Si or Ge), this method was 0.10 eV off on average, or 10% of the gap (42% at worst), and mostly too high, where guessing mid-gap is 31% off. That passed our mark. It gave no value for 2 more. For impurities of all sorts it missed our pass mark in Ge, since it lacked over a fifth of the levels and it often mistook the change from one guest to another: 30 levels were 23% of the gap off on average, and mostly too high. The tests of the method as it's run here weren't blind: the calculation, and our rules for which values count, were refined after results on those cases had been seen, though nothing was fitted to them."}, "values": {"host_band_gap_eV": 0.56, "stable_charges": null, "transition_levels": [{"charges": "+2/-1", "above_valence_band_eV": null, "below_conduction_band_eV": null}]}}}, "agreement": "No functional gave this defect settled charges or levels, so there are none to compare.", "formation_energy_from_the_elements_in_mid_gap": {"about": "The guest comes from its element at 0 K, and any atom that it replaces returns to its own, so no compound limits their chemical potentials. The Fermi level is in the middle of HSE06's gap, and each method has its own lowest charge there. The elements have r²SCAN's structures and magnetic orders in each method, but for weak moments and moves worth under 0.05 eV, and any change that r²SCAN found in a larger supercell is added in each. Unless it's noted otherwise, the r²SCAN and rev-vdW-DF2 values are VASP's, shifted by our DFT code's difference from it on single points in r²SCAN. The HSE06 value comes from the same code and supercells as its levels, with no dispersion forces. The rev-vdW-DF2 value comes from single points in VASP on r²SCAN's structures and spins, at each charge within 0.5 eV of the lowest in r²SCAN. HSE06's and rev-vdW-DF2's formation energies haven't been checked against measurements.", "r²SCAN+rVV10": {"program": "VASP, shifted towards our DFT code", "charge": 2, "energy_eV": 6.51}, "HSE06": {"no_value": "It isn't settled in this method."}, "rev-vdW-DF2": {"program": "VASP, shifted towards our DFT code", "charge": 2, "energy_eV": 6.37}, "agreement": {"on_the_sign": "they agree", "spread_eV": 0.14, "spread_as_percent_of_the_mean_size": 2}}, "explaining_quantities": {"about": "These are for the first supercell, and the charges that came out stable, except those whose energy is only an estimate. Each functional relaxes from the last one's structure, and stops once it's predicted to gain under 8 meV more (16 in r²SCAN, after its first step), so distances may be a few hundredths of an Å off its own minimum, or still the last one's. One k-point can split bonds that should be equal, by as much as 6% for a soft centre in a narrow gap, and so a splitting of that size doesn't show a real distortion. A guest's move off its site may be false too. Orbitals are Kohn–Sham ones at the supercell's one k-point, which misses the band edges, and count from that functional's own valence-band top with no correction for the cell's charge, so they aren't transition levels. The nearest atoms needn't all be bonded.", "host_band_edges_on_r²SCAN+rVV10's_structure_with_the_mean_potentials_aligned": {"r²SCAN+rVV10": {"valence_band_top_eV": 0.0, "conduction_band_bottom_eV": 0.03}, "HSE06": {"valence_band_top_eV": -0.16, "conduction_band_bottom_eV": 0.11}}, "host_static_permittivity_in_r²SCAN_principal_values": [12.6, 22.2, 22.2], "r²SCAN+rVV10": {"moments_and_shares": "within VASP's atomic spheres", "nearest_atoms_of_the_replaced_atom_Å": {"Sn": [2.22, 2.22, 2.22, 2.22], "O": [2.68, 2.68, 2.68, 2.68]}, "by_charge": {"+2": {"is_settled": false, "nearest_atoms_Å": {"O": [1.32, 2.84, 2.95, 3.2], "Sn": [2.28, 2.52, 2.61, 2.87]}, "guest_off_its_site_Å": 0.7, "largest_move_of_a_host_atom_Å": 1.03, "the_cell's_moment_μB": 1, "moment_on_the_guest_μB": 0.1, "highest_filled_orbital": {"eV": 0.12, "percent_on_the_guest": 8}, "lowest_empty_orbital": {"eV": 0.47, "percent_on_the_guest": 9}}, "-1": {"is_settled": false, "nearest_atoms_Å": {"Sn": [2.21, 2.21, 2.22, 2.22], "O": [2.93, 2.94, 2.96, 2.96]}, "guest_off_its_site_Å": 0.09, "largest_move_of_a_host_atom_Å": 0.29, "the_cell's_moment_μB": 0, "highest_filled_orbital": {"eV": -0.23, "percent_on_the_guest": 10}, "lowest_empty_orbital": {"eV": 0.46, "percent_on_the_guest": 14}}}}, "HSE06": {"moments_and_shares": "Hirshfeld's and Voronoi's, in our DFT code", "nearest_atoms_of_the_replaced_atom_Å": {"Sn": [2.21, 2.21, 2.21, 2.21], "O": [2.68, 2.68, 2.68, 2.68]}, "by_charge": {"+3": {"is_settled": false, "nearest_atoms_Å": {"O": [1.29, 2.92, 2.92, 3.3], "Sn": [2.34, 2.54, 2.86, 2.87]}, "guest_off_its_site_Å": 0.85, "largest_move_of_a_host_atom_Å": 0.96, "the_cell's_moment_μB": 0, "highest_filled_orbital": {"eV": -0.51, "percent_on_the_guest": 3}, "lowest_empty_orbital": {"eV": 0.78, "percent_on_the_guest": 13}}, "+2": {"is_settled": false, "nearest_atoms_Å": {"O": [1.31, 2.85, 2.95, 3.21], "Sn": [2.29, 2.51, 2.63, 2.85]}, "guest_off_its_site_Å": 0.7, "largest_move_of_a_host_atom_Å": 1.03, "the_cell's_moment_μB": 1, "moment_on_the_guest_μB": 0.15, "highest_filled_orbital": {"eV": 0.11, "percent_on_the_guest": 12}, "lowest_empty_orbital": {"eV": 0.79, "percent_on_the_guest": 14}}, "-1": {"is_settled": false, "nearest_atoms_Å": {"Sn": [2.22, 2.22, 2.23, 2.23], "O": [2.93, 2.94, 2.96, 2.97]}, "guest_off_its_site_Å": 0.08, "largest_move_of_a_host_atom_Å": 0.29, "the_cell's_moment_μB": 0, "highest_filled_orbital": {"eV": -0.27, "percent_on_the_guest": 13}, "lowest_empty_orbital": {"eV": 0.77, "percent_on_the_guest": 20}}}}, "DD-RSH-CAM": {"moments_and_shares": "Hirshfeld's and Voronoi's, in our DFT code", "nearest_atoms_of_the_replaced_atom_Å": {"Sn": [2.2, 2.2, 2.2, 2.2], "O": [2.68, 2.68, 2.68, 2.68]}, "by_charge": {"+3": {"is_settled": false, "nearest_atoms_Å": {"O": [1.26, 2.89, 2.99, 3.28], "Sn": [2.36, 2.6, 2.7, 2.87]}, "guest_off_its_site_Å": 0.73, "largest_move_of_a_host_atom_Å": 1.05, "the_cell's_moment_μB": 0, "highest_filled_orbital": {"eV": -0.5, "percent_on_the_guest": 3}, "lowest_empty_orbital": {"eV": 1.04, "percent_on_the_guest": 13}}, "+2": {"is_settled": false, "nearest_atoms_Å": {"O": [1.3, 2.9, 2.99, 3.24], "Sn": [2.29, 2.5, 2.61, 2.85]}, "guest_off_its_site_Å": 0.66, "largest_move_of_a_host_atom_Å": 1.07, "the_cell's_moment_μB": 1, "moment_on_the_guest_μB": 0.14, "highest_filled_orbital": {"eV": 0.14, "percent_on_the_guest": 12}, "lowest_empty_orbital": {"eV": 1.04, "percent_on_the_guest": 13}}, "-1": {"is_settled": false, "nearest_atoms_Å": {"Sn": [2.22, 2.23, 2.24, 2.24], "O": [2.94, 2.95, 2.97, 2.97]}, "guest_off_its_site_Å": 0.08, "largest_move_of_a_host_atom_Å": 0.3, "the_cell's_moment_μB": 0, "highest_filled_orbital": {"eV": -0.24, "percent_on_the_guest": 12}, "lowest_empty_orbital": {"eV": 1.05, "percent_on_the_guest": 21}}}}}, "structure": {"host": {"relaxed_in": "r²SCAN+rVV10", "relaxed_by": "our DFT code", "origin_choice": 2, "cell": {"a": 3.795, "c": 4.767}, "sites": [["Sn", "2c", 0.25, 0.25, 0.2403], ["O", "2a", 0.75, 0.25, 0]], "starting_structure": "a measured one from the Crystallography Open Database"}, "defect_in_r²SCAN+rVV10": {"supercell_vectors_Å": [[7.589, -3.795, 4.767], [3.795, 7.589, -4.767], [-3.795, 7.589, 4.767]], "the_16_nearest_atoms_from_the_guest_by_charge_Å": {"+2, not settled": [["O", 0.53, 1.03, -0.62], ["Sn", 1.73, -0.72, 1.3], ["Sn", -2.34, -0.32, 0.86], ["Sn", -0.43, -2.24, -1.27], ["O", 1.52, -2.39, -0.08], ["Sn", -0.85, 2.01, -1.87], ["O", -2.41, 1.64, -0.45], ["O", 3.19, -0.23, -0.2], ["O", -2.34, -2.23, -0.24], ["O", -0.5, 3.57, -0.43], ["Sn", -0.43, 1.52, 3.33], ["Sn", 3.24, 1.53, -1.52], ["Sn", 1.24, 3.64, 0.9], ["Sn", -0.57, -2.27, 3.39], ["Sn", 1.27, -0.3, -3.93], ["Sn", 3.28, -2.26, -1.37]], "-1, not settled": [["Sn", 0.0, -1.93, -1.08], ["Sn", 2.01, -0.01, 0.92], ["Sn", 0.0, 1.91, -1.13], ["Sn", -1.98, -0.01, 1.0], ["O", 2.09, -2.05, -0.09], ["O", -2.09, 2.06, -0.09], ["O", 2.13, 2.05, -0.14], ["O", -2.09, -2.09, -0.06], ["O", 0.03, 3.74, 0.01], ["O", 0.03, -3.77, 0.0], ["O", -3.8, -0.02, -0.22], ["O", 3.84, -0.04, -0.24], ["Sn", -0.01, 1.85, 3.53], ["Sn", 0.07, -1.87, 3.57], ["Sn", -1.89, -0.06, -3.69], ["Sn", 1.95, -0.02, -3.72]]}}}, "notes": {"on all the methods": ["Charges from +3 to −3 were calculated, in a supercell of 48 atoms whose images lie 9.7 Å apart. There, at one mean-value k-point, away from Γ, VASP relaxed 101 defect structures with PBEsol, and then, with r²SCAN+rVV10, the best at each charge that the defect held. A relaxation stops, often at its first step in the second functional, once it is predicted to gain under 4 meV more in the first or 8 meV in the second (16 after its first step), and that gain is counted. One that runs out of steps may have up to 50 meV left. The size correction (after Kumagai and Oba) uses a static permittivity of 13 to 22 by axis. That permittivity may not be converged. Of the structures in PBEsol, 64 began from random distortions, at charges of +3, +2, +1, 0, −1 and −2, and 23 of these came to no usable end. Where PBEsol left other forms near the best there, the lowest few were relaxed in r²SCAN+rVV10 too. Last, five in PBEsol began from the best structure of a nearby charge. That stage, with its finds carried to nearby charges, lowered the first supercell's own state by 0.23 eV at +3, 0.40 eV at +2, 0.06 eV at +1 and 0.06 eV at 0. Since the first supercell's size can decide between close structures, one more of them, at a charge of +2, was relaxed in r²SCAN+rVV10 in a larger one too. No clearly lower state came of that.", "Only the nearest neighbours are listed, so longer bonds may be left out.", "Every value leaves out spin–orbit coupling.", "The host was relaxed with its symmetry kept. On a coarser k-mesh that both codes took, VASP's gap with the supercell's PAW files differs from our DFT code's in HSE06 by +0.017 eV (+6.2%), and in DD-RSH-CAM by +0.030 eV (+8.4%).", "DD-RSH-CAM's share of exact exchange comes from the electronic permittivity in r²SCAN, and wasn't made self-consistent. Fitted to the screening in the random-phase approximation on r²SCAN's bands, its inverse range is 1.30 Å⁻¹.", "The search can still miss a lower structure. In 91 settled defects of a random sample, twelve further random starting structures at each charge that they held lowered the least energy at some Fermi level by over 0.1 eV in 11, in r²SCAN's first supercell. The median of those falls was 0.4 eV (17% of the gap), and the largest 1.9 eV. Counting unstable charges too, 27 of 424 states fell by over 0.1 eV. This record's values include no such further random structures.", "At a charge of +3, +2, +1 and 0, the stage with random starts replaced the search's earlier state, for a gain of under 0.5 eV. That earlier state may not have gone on to any larger supercell or hybrid, where it could be the lower. ", "To scale any error here, 0.1 eV is 37% of this crystal's gap in HSE06. The tests and other runs of ours that the methods' notes cite mostly used earlier builds of the programs."], "on r²SCAN+rVV10": ["Aligned by the mean electrostatic potential, HSE06's valence-band top lies 0.16 eV below r²SCAN+rVV10's, and its conduction-band bottom 0.08 eV above r²SCAN+rVV10's, whose gap is 0.03 eV with the supercell's settings. Since its bands meet or nearly do, r²SCAN+rVV10's edges needn't be the same states as HSE06's, so whatever rests on them is rough. Unless it is said below, a deep level stays put while those edges move, so its depth changes by that edge's shift.", "With r²SCAN+rVV10, VASP also relaxed the states that are stable or nearly so in a larger supercell, of 100 atoms whose images lie 12.3 Å apart, and corrected them likewise. That changed their energies by +0.16 eV at +2, +0.02 eV at 0 and +0.02 eV at −1. In that cell they and the perfect crystal were last relaxed with four k-points in place of one, which by itself changed their energies by up to 0.07 eV. One more state was run in that cell, but at a charge of +1, a carrier that was held in the first cell didn't stay localised there by our test, which can be too strict, so its energy is less sure. The results include those changes, while the structures are the first cell's. Any other charge takes the change of the nearest one that was repeated. Counting from the valence-band top, the first cell alone gave (+2/−1) unsettled at 0.20 eV. A still larger cell might move the formation energy by up to as much again, either way.", "The level (+2/+1) isn't given: a further electron may well be held like the one before it, but this method can't show how deeply. The charge of +2 may not be stable at all, since the state at a charge of 0 may lie lower.", "At a charge of −1, it has 4 Sn at 2.22 Å, where O had 4 Sn at 2.22 Å and 4 O at 2.68 Å (of which 4 O are now 2.93 to 2.96 Å away). At a charge of +2, with one unpaired electron and 47% of the atoms' spin on three Sn and one B, it has 2 O at 1.32 to 2.84 Å and 1 Sn at 2.28 Å, where O had 4 Sn at 2.22 Å and 4 O at 2.68 Å (of which 3 Sn are now 2.52 to 2.87 Å away and 2 O are now 2.95 to 3.24 Å away), and lies 0.7 Å off the site, and one O atom has moved 1.0 Å towards the defect's site.", "These energies put the crystal 40 meV per atom above its competing phases of other formulas, so it is taken as level with them, which narrows the chemical potentials' range or fixes them.", "These further numbers aren't settled. By r²SCAN+rVV10's own states, at +3, +2, +1, 0, −1, −2 and −3, (0/−1) lies 0.17 eV inside the valence band, (+2/−1) lies 0.12 eV below the conduction-band bottom and (+2/+1) lies 0.08 eV inside the conduction band.", "Whether a charge more negative than +1 is stable isn't known, since that turns on an energy that this method can't give.", "These numbers aren't settled, and are only for information. The charges that came out stable are +2 and −1. With the Fermi level at the valence-band top, the formation energy came out at 5.77 eV at a charge of +3, 5.67 eV or less at +1, 5.91 eV at −1, 6.62 eV at −2 and 7.65 eV at −3. A bound isn't a run's energy, but that of the next charge with a weakly bound carrier added. Counted from the valence-band top, the runs put the level (+2/−1) at 0.16 eV.", "O₂ is taken as no richer than at 1000 K and 1 bar, and all else is at 0 K.", "The chemical potentials rest on energies at 0 K in r²SCAN+rVV10, by our DFT code, of the elements, the host and any competing phases, each relaxed within its symmetry and searched for lower magnetic states in small cells. Those phases were picked from lists of known and predicted crystals by earlier calculations and learned potentials' estimates, so one may have been missed. Unmeasured cells that seem to be only the host with a little of the guest weren't counted."], "on HSE06": ["Our DFT code then relaxed the perfect cell and eight of the defect's structures in HSE06, on the same lattice but without dispersion forces. The perfect cell's atoms moved by up to 0.02 Å, which gained 0.05 eV, and the defect's structures were given the same moves beforehand. The valence-band top and the gap of 0.33 eV are HSE06's by our DFT code for the crystal's own cell, whose atoms were relaxed likewise, but on a k-mesh and with its symmetry kept. That widened the gap by 0.06 eV.", "A charge of +3 isn't counted, since its last carriers may belong to the host, and stay near the defect only in so small a cell. But it may be a real state of the defect.", "At each structure's end our DFT code searched for a lower electronic state, with the net spin free. The atoms were held in that search, so it can miss a state that is lower only once they have moved. For the states that count it found none more than 0.03 eV lower.", "At a charge of +3 the defect was also relaxed from the structure and spin that it has in DD-RSH-CAM, which gave no clearly lower state that it holds tightly.", "With r²SCAN+rVV10, VASP also relaxed the states that are stable or nearly so in a larger supercell, of 100 atoms whose images lie 12.3 Å apart, and corrected them likewise. That changed their energies by +0.16 eV at +2, +0.02 eV at 0 and +0.02 eV at −1. In that cell they and the perfect crystal were last relaxed with four k-points in place of one, which by itself changed their energies by up to 0.07 eV. One more state was run in that cell, but at a charge of +1, a carrier that was held in the first cell didn't stay localised there by our test, which can be too strict, so its energy is less sure. HSE06 wasn't run in that cell, and its energies at those charges are given the same changes. Any other charge takes the change of the nearest one that was repeated.", "As the Fermi level rises through the gap, the defect's charge seems to go from +3 to +2, then −1. (+3/+2) isn't settled, and came out 0.01 eV above the valence-band top and 0.32 eV below the conduction-band bottom. (+2/−1) isn't settled: at a charge of +1, a further electron may well be held like the one before it, but this method can't show by how much. The charge of +2 may not be stable at all, since the state at a charge of 0 may lie lower. The charge of −1 may not be stable at all, since the state at a charge of +1 may lie lower.", "Counting from the valence-band top, the study from r²SCAN+rVV10's energies, in HSE06's gap of 0.27 eV on r²SCAN's structure, has (+2/−1) unsettled at 0.16 eV. Not all of that study's levels are settled.", "At a charge of −1, it has 4 Sn at 2.22 Å, where O had 4 Sn at 2.21 Å and 4 O at 2.68 Å (of which 4 O are now 2.93 to 2.97 Å away). At a charge of +2, with one unpaired electron and 55% of the atoms' spin on one B, three Sn and one O, it has 2 O at 1.31 to 2.85 Å and 1 Sn at 2.29 Å, where O had 4 Sn at 2.21 Å and 4 O at 2.68 Å (of which 3 Sn are now 2.51 to 2.85 Å away and 2 O are now 2.95 to 3.24 Å away), and lies 0.7 Å off the site, and one O atom has moved 1.0 Å towards the defect's site. At a charge of +3, it has 1 O at 1.29 Å and 1 Sn at 2.34 Å, where O had 4 Sn at 2.21 Å and 4 O at 2.68 Å (of which 3 Sn are now 2.54 to 2.87 Å away and 3 O are now 2.92 to 3.30 Å away), and lies 0.8 Å off the site, and one O atom has moved 1.0 Å towards the defect's site.", "The defect's own relaxation in HSE06 gained 0.03 eV at +3, 0.02 eV at +2, 0.03 eV at +1, 0.01 eV at 0, 0.02 eV at −1, 0.02 eV at −2 and 0.03 eV at −3.", "That near the valence-band top, and at so high a charge, (+3/+2) may not lie in the gap at all, given the error of the correction for the cell's size. The search stops at a charge of +3, though the defect may have more electrons to lose. So a level may be missing where the Fermi level is low.", "These further numbers aren't settled. By HSE06's own states, at +3, +2, +1, 0, −1, −2 and −3, (0/−1) lies 0.13 eV inside the valence band, (+2/−1) lies 0.13 eV below the conduction-band bottom and (+2/+1) lies 0.00 eV inside the conduction band."], "on DD-RSH-CAM": ["Our DFT code then relaxed the perfect cell and eight of the defect's structures in DD-RSH-CAM, on the same lattice but without dispersion forces. The perfect cell's atoms moved by up to 0.03 Å, which gained 0.26 eV, and the defect's structures were given the same moves beforehand. The valence-band top and the gap of 0.56 eV are DD-RSH-CAM's by our DFT code for the crystal's own cell, whose atoms were relaxed likewise, but on a k-mesh and with its symmetry kept. That widened the gap by 0.20 eV. DD-RSH-CAM's share of exact exchange falls from 100% at short range to 13% at long range, which is the inverse of the crystal's electronic permittivity, and is half way between at 0.4 Å.", "A charge of +3 isn't counted, since its last carriers may belong to the host, and stay near the defect only in so small a cell. But it may be a real state of the defect.", "At each structure's end our DFT code searched for a lower electronic state, with the net spin free. The atoms were held in that search, so it can miss a state that is lower only once they have moved. For the states that count it found none more than 0.03 eV lower.", "At a charge of +3 the defect was also relaxed from the structure and spin that it has in HSE06, which gave no clearly lower state that it holds tightly.", "With r²SCAN+rVV10, VASP also relaxed the states that are stable or nearly so in a larger supercell, of 100 atoms whose images lie 12.3 Å apart, and corrected them likewise. That changed their energies by +0.16 eV at +2, +0.02 eV at 0 and +0.02 eV at −1. In that cell they and the perfect crystal were last relaxed with four k-points in place of one, which by itself changed their energies by up to 0.07 eV. One more state was run in that cell, but at a charge of +1, a carrier that was held in the first cell didn't stay localised there by our test, which can be too strict, so its energy is less sure. DD-RSH-CAM wasn't run in that cell, and its energies at those charges are given the same changes. Any other charge takes the change of the nearest one that was repeated.", "As the Fermi level rises through the gap, the defect's charge seems to go from +3 to +2, then −1. (+3/+2) isn't settled, and came out 0.19 eV above the valence-band top and 0.37 eV below the conduction-band bottom. (+2/−1) isn't settled: at a charge of 0, its hole might trap itself in so polar a crystal, and no distortion that would trap it was calculated. Whatever that state's energy, the charges +1 and −1 cross 0.24 eV above the valence-band top and 0.32 eV below the conduction-band bottom, so the acceptor level is at least that deep. The charge of +2 may not be stable at all, since the state at a charge of 0 may lie lower.", "Counting from the valence-band top, the study from r²SCAN+rVV10's energies, in HSE06's gap of 0.3 eV, has (+2/−1) unsettled at 0.16 eV. Not all of that study's levels are settled.", "At a charge of −1, it has 4 Sn at 2.23 Å, where O had 4 Sn at 2.20 Å and 2 O at 2.68 Å (of which 2 O are now 2.96 Å away). At a charge of +2, with one unpaired electron and 54% of the atoms' spin on one B, three Sn and one O, it has 1 O at 1.30 Å and 1 Sn at 2.29 Å, where O had 4 Sn at 2.20 Å and 2 O at 2.68 Å (of which 3 Sn are now 2.50 to 2.85 Å away and 2 O are now 2.99 to 3.24 Å away), and lies 0.7 Å off the site, and one O atom has moved 1.1 Å towards the defect's site. At a charge of +3, it has 1 O at 1.26 Å and 1 Sn at 2.36 Å, where O had 4 Sn at 2.20 Å and 2 O at 2.68 Å (of which 3 Sn are now 2.60 to 2.87 Å away and 2 O are now 2.99 to 3.28 Å away), and lies 0.7 Å off the site, and one O atom has moved 1.0 Å towards the defect's site.", "The defect's own relaxation in DD-RSH-CAM gained 0.10 eV at +3, 0.09 eV at +2, 0.08 eV at +1, 0.03 eV at 0, 0.04 eV at −1, 0.05 eV at −2 and 0.17 eV at −3.", "The following capture's numbers are only for information, and aren't settled, since one of its two states isn't counted as stable. At a charge of +3 the defect can capture an electron from the conduction-band bottom, which frees 0.37 eV. The atoms then move, by 2.8 amu^½ Å in mass-weighted distance, and give 0.28 eV to phonons, so the emission peaks at 0.09 eV. Of that relaxation, 0.11 eV is the correction for the cell's size, mostly for the ions' polarisation beyond it. The motion and its forces are only those within the cell. By the forces that set off that motion, the phonons' mean energy is 63 meV, and so the Huang–Rhys factor is 4.5. That makes the band 0.31 eV wide at half its height in the cold, and 0.34 eV at 300 K. The two states' parabolas cross 0.01 eV up, which is the classical barrier to capture without light. Any error in DD-RSH-CAM's gap passes into these energies.", "That near the valence-band top, and at so high a charge, (+3/+2) may not lie in the gap at all, given the error of the correction for the cell's size. The search stops at a charge of +3, though the defect may have more electrons to lose. So a level may be missing where the Fermi level is low.", "These further numbers aren't settled. By DD-RSH-CAM's own states, at +3, +2, +1, 0, −1, −2 and −3, (0/−1) lies 0.15 eV inside the valence band, and (+2/−1) lies 0.24 eV below the conduction-band bottom.", "In our tests on oxides of Zn, Cd or main-group metals, DD-RSH-CAM's gap was usually wider than the measured one, in nine of them by 0.7 eV on average. So this gap may be too wide, and levels may lie nearer one edge or both than is given."]}, "run_times": ["HSE06 single point, with a search for lower states, in our DFT code (48 atoms): 269 s on 8 vCPUs (Intel Xeon).", "HSE06 relaxation, with a search for lower states, in our DFT code, 9 runs (48 atoms): 258 to 1,313 s each on 8 vCPUs (AMD EPYC, Intel Xeon).", "HSE06 band edges of the host in our DFT code (4 atoms): 5 s on 16 vCPUs (AMD EPYC).", "HSE06 relaxation of the host's own cell in our DFT code (4 atoms): 30 s on 8 vCPUs (Intel Xeon).", "HSE06 band edges of the host in our DFT code (4 atoms): 15 s on 8 vCPUs (AMD EPYC).", "DD-RSH-CAM single point, with a search for lower states, in our DFT code, 2 runs (48 atoms): 415 to 509 s each on 8 vCPUs (AMD EPYC, Intel Xeon).", "DD-RSH-CAM relaxation, with a search for lower states, in our DFT code, 9 runs (48 atoms): 260 to 2,172 s each on 8 vCPUs (AMD EPYC, Intel Xeon).", "DD-RSH-CAM band edges of the host in our DFT code (4 atoms): 12 s on 16 vCPUs (AMD EPYC).", "DD-RSH-CAM relaxation of the host's own cell in our DFT code (4 atoms): 20 s on 8 vCPUs (AMD EPYC).", "DD-RSH-CAM band edges of the host in our DFT code (4 atoms): 45 s on 8 vCPUs (Intel Xeon).", "HSE06 single point of a reference in our DFT code, 2 runs (2 to 12 atoms): 10 to 20 s each on 8 vCPUs (AMD EPYC).", "r²SCAN+rVV10 single point, with a search for lower states, in our DFT code, 3 runs (48 atoms): 44 to 88 s each on 8 vCPUs (Intel Xeon).", "r²SCAN+rVV10 single point of a reference in our DFT code, 2 runs (2 to 12 atoms): 4 to 19 s each on 8 vCPUs (AMD EPYC)."]}